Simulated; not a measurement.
{"formula": "Y3FeAl3Ge2", "space_group": "P-62m", "property": "magnetic moments under pressure", "method": {"name": "r²SCAN, from cells of slightly less and more volume with the shape and atoms relaxed, at 0 K", "program": "dft", "known_error": "In our tests of r²SCAN on three strongly magnetic metals, the net moment's fall with pressure was within 12% of the measured one in two of them, but three times too small in YFe₂, and in 29 crystals whose d ln m/d ln V was 1 or more, another meta-GGA found no magnetic order in half, and typically differed by a factor of two in the rest."}, "notes": ["The remaining notes are on the crystal's structure and ground state.", "r²SCAN can give a metal moments that are too large, or that the real one lacks, and can choose the wrong order."], "structure": {"cell": {"a": 6.966, "c": 4.176}, "sites": [["Y", "3f", 0.4087, 0, 0], ["Fe", "1a", 0, 0, 0], ["Al", "3g", 0.775, 0, 0.5], ["Ge", "2d", "1/3", "2/3", 0.5]], "relaxed_in": "r²SCAN", "starting_structure": "a calculated one from the Alexandria database"}, "values": {"log_moment_slope_with_log_volume": 1.27, "hydrostatic_bulk_modulus_GPa": 89.5}, "ground_state": {"method": "r²SCAN", "program": "dft", "energy_above_hull_meV_per_atom": 0, "magnetic_order": "antiferromagnetic"}, "notes_on_the_results": {"notes": ["With 2% less and more volume (steps of 0.02 in ln V), and the shape and atoms relaxed, in the same magnetic order, the pressure changes by +1.87 and −1.71 GPa, which is a bulk modulus of 89.5 GPa. Each 1% of volume changes a by 0.38% and c by 0.24%.", "The integral of the spin density's size, which is 0.33 μB per atom, changes by −2.60% when squeezed and by +2.48% when stretched, so d ln m/d ln V is 1.27."]}, "run_times": {"this_property": ["r²SCAN relaxation in a fixed cell, 5 runs (18 atoms, 135 k-points, spin-polarised): from 20 s (2 steps) to 27 s (3 steps) on 16 vCPUs (AMD EPYC), summing to 2.0 min."]}}